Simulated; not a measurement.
{"formula": "Sr5Al2Sn7", "space_group": "C2/m", "property": "Mössbauer parameters", "of": {"nucleus": "119Sn"}, "method": {"name": "r²SCAN", "program": "dft", "known_error": "In our tests its isomer shifts missed 27 measured ones by 0.12 mm/s on average, and its splittings were typically a quarter off, and too large for tin(II)."}, "notes": ["The parameters are for atoms at rest. Velocities are for the γ ray of 23.87 keV. The splitting has the sign of eQVzz, for the excited level's tabulated quadrupole moment Q of −132 mb (Stone, IAEA, INDC(NDS)-0833, 2021). A site's number counts its element's sites in the structure's order.", "The isomer shift is against CaSnO₃ or SnO₂, from the density at the nucleus by a straight line that is fitted to the measured shifts of 27 sites. How well it ranks similar crystals hasn't been tested.", "Spin–orbit coupling is left out, which can move the gradients at and beside Sn. In our tests it moved some heavy elements' by next to nothing, and Bi's in Bi₂Se₃ by over half.", "Where the asymmetry is near 1, the signs and Vzz's axis say little."], "caution": "The crystal's structure or ground state is in some doubt; see the notes after the results.", "structure": {"cell": {"a": 8.957, "b": 10.317, "c": 19.538, "beta": 103.91}, "sites": [["Sr", "4g", 0, 0.1963, 0], ["Sr", "4h", 0, 0.2589, 0.5], ["Sr", "4i", 0.2752, 0, 0.8531], ["Sr", "8j", 0.1489, 0.2228, 0.2906], ["Al", "4i", 0.2649, 0, 0.571], ["Al", "4i", 0.4225, 0, 0.2301], ["Sn", "4i", 0.1138, 0, 0.6712], ["Sn", "4i", 0.1161, 0, 0.1488], ["Sn", "4i", 0.1868, 0, 0.4318], ["Sn", "4i", 0.3366, 0, 0.0309], ["Sn", "4i", 0.4429, 0, 0.3668], ["Sn", "8j", 0.14, 0.2957, 0.8601]], "relaxed_in": "r²SCAN", "starting_structure": "a guess, made by putting other elements into a known structure and scaling its cell"}, "values": {"sites": {"Sn1": {"isomer_shift_mm_per_s": 2.1, "quadrupole_splitting_mm_per_s": -1.5, "Vzz_1e21_V_per_m2": 17.9, "asymmetry": 0.28, "Vzz_axis": "towards a neighbouring Sn"}, "Sn2": {"isomer_shift_mm_per_s": 2.32, "quadrupole_splitting_mm_per_s": 1.64, "Vzz_1e21_V_per_m2": -19.5, "asymmetry": 0.32, "Vzz_axis": "at 45° to its shortest bond (to Al)"}, "Sn3": {"isomer_shift_mm_per_s": 1.94, "quadrupole_splitting_mm_per_s": -1.29, "Vzz_1e21_V_per_m2": 14.4, "asymmetry": 0.72, "Vzz_axis": "at 86° to its shortest bond (to Al)"}, "Sn4": {"isomer_shift_mm_per_s": 2.24, "quadrupole_splitting_mm_per_s": 1.18, "Vzz_1e21_V_per_m2": -13.0, "asymmetry": 0.81, "Vzz_axis": "at 65° to its shortest bond (to Sn)"}, "Sn5": {"isomer_shift_mm_per_s": 1.83, "quadrupole_splitting_mm_per_s": -1.09, "Vzz_1e21_V_per_m2": 13.1, "asymmetry": 0.02, "Vzz_axis": "towards a neighbouring Sn"}, "Sn6": {"isomer_shift_mm_per_s": 2.15, "quadrupole_splitting_mm_per_s": 1.05, "Vzz_1e21_V_per_m2": -12.6, "asymmetry": 0.16, "Vzz_axis": "at 22° to its shortest bond (to Al)"}}, "mean_isomer_shift_mm_per_s": 2.11}, "ground_state": {"method": "r²SCAN", "program": "dft", "energy_above_hull_meV_per_atom": 37, "magnetic_order": "none"}, "notes_on_the_results": {"notes": ["By Löwdin's projections, Sn1's valence shell holds 1.36 s and 2.93 p electrons, of which the p orbital along the axis of Vzz holds 0.81 electrons, and the two across it 1.06 each on average; Sn2's valence shell holds 1.43 s and 2.67 p electrons, of which the p orbital along the axis of Vzz holds 1.06 electrons, and the two across it 0.81 each on average; Sn3's valence shell holds 1.29 s and 2.92 p electrons, of which the p orbital along the axis of Vzz holds 0.82 electrons, and the two across it 1.05 each on average. These counts move charge from anions to cations, so they compare only between sites with like neighbours, and to about 0.03 electron. In our tests such counts followed large changes of a gradient, but not always those of about 10%. In a few test crystals an s electron was worth about +3.6 mm/s of shift, and a p electron −0.4.", "The remaining notes are on the crystal's structure and ground state.", "The crystal's relaxation moved far from the starting structure."]}, "run_times": {"this_property": ["r²SCAN single point with electric field gradients, 2 runs (28 atoms): 41 s (75 k-points) and 56 s (147 k-points) on 16 vCPUs (Intel Xeon).", "r²SCAN single point (28 atoms, 120 k-points): 79 s on 16 vCPUs (Intel Xeon).", "Together these used 47 vCPU-minutes."]}}